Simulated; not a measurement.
{"formula": "KCaYBr6", "space_group": "P-31c", "property": "orbital make-up of the electronic states", "method": {"name": "r²SCAN+rVV10, with Löwdin's projections of the states", "program": "our DFT code", "known_error": "In our tests on 61 crystals, our DFT code and VASP agreed within 0.05 eV on a centre and 1 point on a share nine times in ten, but another choice of orbitals often changes a share by 10 to 60% of itself, and typically moves a centre by 0.1 eV, or by 0.3 for an early metal's d and 0.7 for a metal's p."}, "notes": ["Our DFT code projects the states on free atoms' orbitals, made orthogonal by Löwdin's method, and our own script averages over energy, so counts and shares are approximate.", "A shell's centre is the mean energy of the middle 80% of its filled states, over all its element's atoms, and its marks are the means around their 10% and 90% points. Its count includes its share of the bonds, so a formally empty shell has one too.", "Energies are from the valence-band top, and states are counted down to −17 eV. A shell may have gaps between its marks, so its centre is a mean and needn't be a level. Weight in a distant band can pull a mark far out, and the centre too.", "The shares of the highest filled and the lowest empty state are means over any states that are degenerate with them. Those within 0.3 eV can differ, since a flatter band nearby can outweigh that state.", "The rest of the states lies in shells that aren't named, such as most elements' outer s, or in no orbital, as between the atoms. Most metals' empty p shells aren't projected on, so their neighbours' counts and shares take in part of that weight.", "The empty d shell of Ca is projected on for the shares, and not for the counts.", "The d shells of Ca and Y are wide enough to take in part of the neighbours' states, so their weight in the filled states can be too high.", "These states are calculated without spin–orbit coupling, which would split Br 4p.", "The remaining notes are on the crystal's structure and ground state.", "The gap of a halide in r²SCAN+rVV10 is typically 25 to 35% too narrow, by our tests."], "structure": {"cell": {"a": 7.343, "c": 13.615}, "sites": [["K", "2b", 0, 0, 0], ["Ca", "2c", "1/3", "2/3", 0.25], ["Y", "2d", "2/3", "1/3", 0.25], ["Br", "12i", 0.0088, 0.3718, 0.6312]], "relaxed_in": "r²SCAN+rVV10", "starting_structure": "a calculated one from the Alexandria database"}, "values": {"filled_shells": {"K 3p": {"electrons_per_atom": 6.0, "centre_eV": -11.56, "lower_mark_eV": -11.6, "upper_mark_eV": -11.5}, "Y 4d": {"electrons_per_atom": 1.7, "centre_eV": null, "lower_mark_eV": null, "upper_mark_eV": -0.9}, "Br 4p": {"electrons_per_atom": 5.6, "centre_eV": -1.03, "lower_mark_eV": -2.0, "upper_mark_eV": -0.2}}, "shares_within_0.3_eV_of_the_valence_band_top_percent": {"Br 4p": 98, "Ca 3d": 1, "Y 4d": 1, "the rest": 1}, "shares_within_0.3_eV_of_the_conduction_band_bottom_percent": {"Y 4d": 79, "Br 4p": 10, "Ca 3d": 5, "the rest": 7}, "shares_of_the_highest_filled_state_percent": {"Br 4p": 99}, "shares_of_the_lowest_empty_state_percent": {"Y 4d": 72, "Ca 3d": 10, "Br 4p": 8, "the rest": 10}}, "ground_state": {"method": "r²SCAN+rVV10", "program": "our DFT code", "energy_above_hull_meV_per_atom": 10, "magnetic_order": "none"}, "notes_on_the_results": {"notes": ["Part of Y 4d lies far down, among the s bands, which pull its lower mark down to −12.6 eV, and can pull its centre too, which comes out at −2.58 eV, so neither is given as a value.", "The highest energy at which K 3p holds most of the states is −11.53 eV, and the next band begins 9.15 eV above that."]}, "run_times": {"this_property": ["Our DFT code, r²SCAN+rVV10 single point with density of states, 2 runs (18 atoms, 48 k-points, 324-point k-mesh for the density of states): 26 to 44 s each on 16 vCPUs.", "Of these, the runs added for the analysis of the shells (methods run: r²SCAN+rVV10) used 12 vCPU-minutes.", "Of these, the runs added for the analysis of the band edges (methods run: r²SCAN+rVV10) used 6.9 vCPU-minutes.", "A calculation may also rest on runs that weren't added for it."]}}